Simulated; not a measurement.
{"formula": "La2OSe2", "space_group": "Pnma", "property": "spin–orbit splittings at the band edges", "method": {"name": "r²SCAN with spin–orbit coupling", "program": "dft", "known_error": "In our tests on 11 semiconductors with no atom heavier than tellurium, r²SCAN's split-off energies were typically 5% under the measured ones (in Carrier and Wei, arXiv:cond-mat/0403409), while its gaps are usually too narrow, and its spin splittings have had only one test against measurement (Sakano et al., arXiv:1205.3005)."}, "notes": ["The bands, and so the gap, were made self-consistent with spin–orbit coupling, with no atom moved.", "The crystal has an inversion, which with time reversal keeps every level twofold, so no band's spins are split.", "The remaining notes are on the crystal's structure and ground state.", "The gap in r²SCAN+rVV10 is typically 20 to 30% too narrow, by our tests."], "caution": "The crystal's structure or ground state is in some doubt; see the notes after the results.", "structure": {"cell": {"a": 16.381, "b": 4.173, "c": 7.355}, "sites": [["La", "4c", 0.0367, 0.25, 0.2003], ["La", "4c", 0.1686, 0.25, 0.7588], ["O", "4c", 0.0329, 0.25, 0.8697], ["Se", "4c", 0.3265, 0.25, 0.5463], ["Se", "4c", 0.3953, 0.25, 0.008]], "relaxed_in": "r²SCAN+rVV10", "starting_structure": "a calculated one from the Alexandria database"}, "values": {"r²SCAN_gap_without_the_coupling_eV": 2.14, "r²SCAN_gap_with_the_coupling_eV": 2.11, "valence_top_at": "Γ", "conduction_bottom_at": "Γ", "valence_spin_splitting_meV": 0, "valence_spin_splitting_coefficient_α_eV_Å": 0, "conduction_spin_splitting_meV": 0, "conduction_spin_splitting_coefficient_α_eV_Å": 0}, "ground_state": {"method": "r²SCAN+rVV10", "program": "dft", "energy_above_hull_meV_per_atom": 5, "magnetic_order": "none"}, "notes_on_the_results": {"notes": ["Without the coupling, neither edge is a threefold level that lies clear of the other bands, so no split-off energy is given.", "The remaining notes are on the crystal's structure and ground state.", "Another structure of this formula, one from the Materials Project in space group P2_1/c, lies 5 meV per atom below the crystal."]}, "run_times": {"this_property": ["r²SCAN single point, 2 runs (20 atoms): 15 s (16 k-points) and 45 s (80 k-points) on 4 vCPUs (AMD EPYC).", "r²SCAN single point with band energies (20 atoms, 16 k-points, bands at 44 k-points): 15 s on 16 vCPUs (AMD EPYC).", "r²SCAN single point with band energies (20 atoms, 16 k-points, bands at 4 k-points): 18 s on 4 vCPUs (AMD EPYC).", "r²SCAN+SOC single point with band energies (20 atoms, 16 k-points, with a search for the band edges over many further k-points): 33 s on 16 vCPUs (AMD EPYC).", "Together these used 18 vCPU-minutes."]}}